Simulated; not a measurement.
{"formula": "Na2ZnSn2S6", "space_group": "Fdd2", "property": "relaxed structure and ground state", "method": {"name": "revPBE", "program": "dft", "in_general": "The crystal is relaxed with density functional theory in a plane-wave PAW code, using revPBE, a GGA functional, with spin. DFT starts from a learned potential's guess (PET-MAD or PET-OMat) where that lies near the starting structure, and from the starting structure too where the guess goes far. A few collinear magnetic orders are tried wherever a moment survives, and the relaxation keeps the starting symmetry unless such an order lowers it. All this is at 0 K, for perfectly ordered crystals, without zero-point energy, spin–orbit coupling, a Hubbard U or long-range dispersion forces."}, "values": {"volume_Å3_per_atom": 28.11, "density_g_per_cm3": 2.91, "formation_energy_eV_per_atom": -0.693, "band_gap_eV": 1.72, "least_direct_gap_eV": 1.72, "magnetic_order": "none"}, "structure": {"cell": {"a": 13.284, "b": 24.5, "c": 7.6}, "sites": [["Na", "16b", 0.0802, 0.2038, 0], ["Zn", "8a", 0, 0, 0.2488], ["Sn", "16b", 0.1208, 0.1129, 0.5124], ["S", "16b", 0.044, 0.4245, 0.5666], ["S", "16b", 0.0589, 0.366, 0.0661], ["S", "16b", 0.1052, 0.2694, 0.6759]], "relaxed_in": "revPBE", "starting_structure": "a measured one from the Crystallography Open Database", "before_relaxation": {"space_group": "Fdd2", "cell": {"a": 12.951, "b": 23.58, "c": 7.285}, "sites": [["Na", "16b", 0.0803, 0.2028, 0], ["Zn", "8a", 0, 0, 0.2381], ["Sn", "16b", 0.1234, 0.1115, 0.511], ["S", "16b", 0.0374, 0.4209, 0.5546], ["S", "16b", 0.0545, 0.364, 0.0696], ["S", "16b", 0.1035, 0.266, 0.6728]]}}, "measured": ["Measured at an unlisted temperature: a = 12.951 Å, b = 23.580 Å and c = 7.285 Å (Yohannan and Vidyasagar, Journal of Solid State Chemistry, 2016; COD 1561496). The relaxed volume is 11.2% larger. In the measured cell, the relaxed fractional coordinates put every atom within 0.14 Å of its measured place."], "notes_on_the_results": {"notes": ["Relaxed Na₂ZnSn₂S₆: space group Fdd2, 22 atoms in the primitive cell, 28.11 Å³ per atom, 2.91 g/cm³", "Neighbours: Na has 5 S (4 at 2.88 to 3.02 and 1 at 3.58 Å) [1 more S at 4.02 Å]. Zn has 4 S (2 at 2.38 and 2 at 2.39 Å) [ZnS₄ tetrahedron]. Sn has 4 S at 2.40 to 2.49 Å [SnS₄ tetrahedron, angles 102 to 115°]. S1 has 1 Zn at 2.38 Å, 1 Sn at 2.40 Å (Zn–S–Sn 104°) and 2 Na at 3.02 and 3.58 Å. S2 has 2 Sn at 2.48 and 2.49 Å (102° apart) and 1 Na at 2.96 Å. S3 has 1 Zn at 2.39 Å, 1 Sn at 2.41 Å (Zn–S–Sn 104°) and 2 Na at 2.88 and 2.96 Å. The shortest Zn–Sn distance is 3.77 Å, Na–Sn 3.79 Å and Sn–Sn 3.87 Å.", "Formation energy: −0.693 eV per atom, from bcc Na (space group Im-3m), hcp Zn (space group P6_3/mmc), grey Sn (space group Fd-3m) and orthorhombic S₈ (space group Fddd).", "Magnetism: no moments survive from a start with parallel spins.", "Band gap (revPBE): 1.72 eV, direct, at Γ. The valence bands are as high at a point near k = (0, 0.69, 0), to within 0.01 eV. Here k is in the reciprocal axes of the conventional cell."]}, "run_times": {"this_calculation": ["revPBE single point, 2 runs (22 atoms): 24 s (75 k-points) and 25 s (20 k-points, spin-polarised) on 4 vCPUs (AMD EPYC).", "revPBE relaxation (22 atoms, 20 k-points, 8 steps): 33 s on 4 vCPUs (AMD EPYC).", "revPBE single point with band energies (22 atoms, 15 k-points, bands at 28 k-points): 12 s on 16 vCPUs (AMD EPYC).", "revPBE single point with band energies, 2 runs (22 atoms, 15 k-points): 13 s (bands at 8 k-points) and 13 s (bands at 7 k-points) on 4 vCPUs (AMD EPYC).", "Together these used 10 vCPU-minutes."]}}